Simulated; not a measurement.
{"formula": "LaPuO2Br2", "space_group": "P4mm", "property": "band gap", "method": {"name": "HSE06, without phonons or spin–orbit coupling", "program": "dft", "known_error": "We have no test on such magnets, and in our tests on four magnetic dioxides of actinides HSE06 missed the measured gap by 0.3 eV on average."}, "notes": ["HSE06 with spin–orbit coupling isn't set up here for magnets.", "Spin–orbit coupling, which is left out, splits a partly filled f shell, and may change this gap markedly.", "The remaining notes are on the crystal's structure and ground state.", "A partly filled 5f shell has several states in r²SCAN, and a calculation can end in one that is up to 0.1 eV per atom above the lowest, with another gap and another ranking of the magnetic orders.", "r²SCAN puts the filled 5f levels of plutonium too high and the empty ones too low, so the real gap may be much wider than r²SCAN's, as it was by 1.5 to 2 eV in our tests of three dioxides.", "The ground state's two gaps alone don't show whether spin–orbit coupling has inverted the bands.", "r²SCAN+rVV10 can choose the wrong magnetic order, or give one to a crystal that really has none."], "caution": "The crystal's structure or ground state is in some doubt; see the notes after the results.", "values": {"band_gap_eV": 2.65, "gap_type": null, "least_direct_gap_eV": null, "band_gap_with_spin_orbit_eV": null}, "structure": {"cell": {"a": 4.077, "c": 7.465}, "sites": [["La", "1a", 0, 0, 0], ["Pu", "1b", 0.5, 0.5, 0.3215], ["O", "2c", 0.5, 0, 0.1653], ["Br", "1a", 0, 0, 0.5208], ["Br", "1b", 0.5, 0.5, 0.7992]], "relaxed_in": "r²SCAN+rVV10", "starting_structure": "a calculated one from the Open Quantum Materials Database"}, "ground_state": {"method": "r²SCAN+rVV10", "program": "dft", "energy_above_hull_meV_per_atom": 4, "band_gap_eV": 0.24, "band_gap_with_spin_orbit_eV": 0.12, "magnetic_order": "ferromagnetic", "kind_of_order_is_decided_in_this_method": false}, "notes_on_the_results": {"notes": ["Whether the gap is direct is left open, since the calculated cell, of 24 atoms, is nearly 4 copies of a smaller one, whose bands it folds together.", "The remaining notes are on the crystal's structure and ground state.", "The crystal's strongest bonds, judged by their lengths, formed layers before its relaxation, and now form a three-dimensional network.", "The ground state's moments on plutonium are the spins alone, without the orbital moments that spin–orbit coupling brings. The real moments on plutonium, and their order, may be quite different, or they may vanish.", "The magnetic order is undecided, since an order that lay near or below parallel spins in rougher runs has no final run on this structure.", "A distortion to a lower symmetry shifts atoms by up to 0.02 Å, which is averaged out in the structure that is given.", "A run with spin–orbit coupling can settle in several states, so it was started both afresh and from the saved density of a run without the coupling. The start from the density gives the values with the coupling, since it ended 16 meV per Pu atom below the fresh start, which had a gap of 0.21 eV. These starts can't rule out a still lower state. Each run that read the density was on the DFT code, and its time includes a repeat of the run that saved it."]}, "run_times": {"this_property": ["HSE06 single point with band energies, 2 runs (24 atoms, 18 k-points, bands at 7 k-points, spin-polarised): 28 to 51 min each on 16 vCPUs.", "PBEsol+U single point, 2 runs (24 atoms, 6 k-points, spin-polarised): 56 s to 11 min each on 4 vCPUs (Intel Xeon).", "PBEsol+U search for the lowest filling of the orbitals (24 atoms, 6 k-points, spin-polarised, light settings): 2.2 min on 4 vCPUs (Intel Xeon).", "Together these used 22 vCPU-hours."]}}